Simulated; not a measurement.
{"formula": "MnGeON", "space_group": "P4/nmm", "property": "optical response and colour of a metal", "method": {"name": "r²SCAN+rVV10", "program": "dft", "known_error": "In our tests on 21 metals, its reflectance near 633 nm missed the measured one by 4 percentage points in the median, but by 19 to 28 in copper, TiN and AuAl₂, and in an earlier test by 38 in VN."}, "notes": ["The spectrum is that of independent particles, without local fields or spin–orbit coupling. The free electrons' damping isn't calculated, but taken as 0.1 eV. The transitions between bands are smeared by 0.1 eV, and their lifetimes, which would smooth peaks and dips, are left out.", "A reflectance is a flat surface's at normal incidence, and the colour is that of its mirror reflection in daylight. They and ε are means over polarisations. The film is free-standing and has that mean ε, and the sunlight is AM1.5G. The sphere is far smaller than the wavelength, and a value for a range is a mean over photon energy.", "These are the figures of the magnetic order that is given, and can change much with that order. The plasma energy and colour can be far off if the moments are false. Local fields would change ε most for light polarised perpendicular to its layers.", "The remaining notes are on the crystal's structure and ground state.", "r²SCAN+rVV10 can give a metal moments that are too large, or that the real one lacks, and can choose the wrong order."], "caution": "Some of these results are doubtful; see the notes after them.", "structure": {"origin_choice": 2, "cell": {"a": 3.658, "c": 8.146}, "sites": [["Mn", "2a", 0.75, 0.25, 0], ["Ge", "2c", 0.25, 0.25, 0.3772], ["O", "2b", 0.75, 0.25, 0.5], ["N", "2c", 0.25, 0.25, 0.9292]], "relaxed_in": "r²SCAN+rVV10", "starting_structure": "a calculated one from the Open Quantum Materials Database"}, "values": {"unscreened_plasma_energy_of_free_electrons_eV": null, "polarisation_of_plasmon_and_onset": "none, as they are those of the mean ε", "lowest_plasmon_eV": null, "interband_onset_eV": null, "reflectance_percent": {"450 nm": 34, "550 nm": 32, "633 nm": 28, "650 nm": 27}, "permittivity_at_633_nm": {"ε1": 9.8, "ε2": 3.2}, "interband_ε2": {"0.5 eV": 7.3, "0.75 eV": 4.9, "1 eV": 3.6, "1.25 eV": 2.9, "1.5 eV": 2.7, "2 eV": 3.4, "3 eV": 7.6, "5 eV": 5.4}, "colour_CIELAB": {"L*": 63, "a*": -4, "b*": -2, "C*": 5}, "sunlight_absorbed_by_an_opaque_piece_percent": 72, "daylight_through_a_10_nm_film_percent": 51, "width_of_hyperbolic_range_eV": 0.0, "absorption_of_a_small_sphere_in_water_um2_per_um3": {"400 to 700 nm": 9.5, "700 to 1350 nm": 2.7}, "mean_interband_ε2_from_800_to_2500_nm": 4.0}, "ground_state": {"method": "r²SCAN+rVV10", "program": "dft", "energy_above_hull_meV_per_atom": 349, "magnetic_order": "antiferromagnetic"}, "notes_on_the_results": {"notes": ["In this method it is a semimetal, whose few free carriers depend on how the Fermi level is smeared. Their plasma energy comes out about 0.4 eV (0.5 across c and 0.0 along c), which is too rough to count as a value, and the plasmon gets none either.", "Up to 8 eV, the mean ε₂ of the transitions between bands has local peaks of 8.7 at 2.7 eV and 6.5 at 5.6 eV. It is already over 1 at 0.3 eV, the lowest energy that is looked at, so no onset is given.", "At 633 nm, depending on the polarisation, it reflects 31% across c and 22% along c, a contrast of 9 points.", "Between 0.5 and 5 eV, a small sphere of it in water absorbs with its most prominent peak at 4.48 eV, where its cross-section for each volume is 30 μm² per μm³ and ε is 3.1 + 4.2i for the polarisation that absorbs most. The sphere's plasmon needs ε₁ near −3.5 and a small ε₂.", "From 7.71 eV to 8 eV, the highest that is looked at, ε₁ is negative for one polarisation and positive for another. But to count as hyperbolic it has to be larger in size than ε₂ in both, and no such range is 0.05 eV wide. Within that stretch it comes nearest at 7.99 eV, where ε is −1.7 + 5.8i across c and 1.8 + 3.4i along c.", "The remaining notes are on the crystal's structure and ground state.", "Another structure of this formula, one from OQMD in space group Pmc2_1, lies 8 meV per atom below the crystal.", "The ground state's bands, in r²SCAN+rVV10, touch or overlap only slightly, and that functional can close a real gap."]}, "run_times": {"this_property": ["r²SCAN+rVV10 single point with independent-particle optics (8 atoms, 768 k-points, 45 empty bands, spin-polarised): 9.7 min on 16 vCPUs (AMD EPYC)."]}}